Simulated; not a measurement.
{"formula": "HfPd6Pt", "space_group": "P4/mmm", "property": "relaxed structure and formation energy", "method": {"name": "r²SCAN", "program": "dft", "known_error": "On alloys and other crystals with few anions or none in our tests, it missed measured formation enthalpies by 0.05 eV per atom and volumes by 1.5% on average. Its competing phases and elements may have used any of our builds. Put on one zero, their energies agreed within 0.13 meV per atom in nine of ten, but about one magnetic run in fifty ended in another state."}, "notes": ["A learned potential took the relaxation's first steps, and DFT finished it. No distortion of lower symmetry was looked for, except any that an order of spins or orbitals brings, so the crystal may be unstable against one.", "The values with spin–orbit coupling rest on a further run, with no atom moved. All the others leave it out.", "The hull is built from a list of measured and predicted phases of these elements, in the same method. Most of those were relaxed by a learned potential and then loosely by DFT, which in a few left the potential's cell as it was.", "In our tests the cohesive energies of 22 transition metals missed by 0.4 eV per atom on average, and a compound carries its elements' errors in proportion.", "The states at the Fermi level are averaged over about 0.1 eV.", "A label such as Pd1 counts that element's sites, in the structure's order.", "The formation energy is relative to hcp Hf, fcc Pd (ferromagnetic in r²SCAN, unlike the real metal; the moments lower that metal by about 10 meV per Pd atom) and fcc Pt.", "Our list of phases has no other structure of this formula, so none was compared."], "structure": {"cell": {"a": 5.568, "c": 3.981}, "sites": [["Hf", "1a", 0, 0, 0], ["Pd", "2f", 0, 0.5, 0], ["Pd", "4k", 0.2494, 0.2494, 0.5], ["Pt", "1c", 0.5, 0.5, 0]], "relaxed_in": "r²SCAN", "before_relaxation": {"source": "a calculated one from the Alexandria database", "space_group": "P4/mmm", "cell": {"a": 5.627, "c": 4.003}, "sites": [["Hf", "1a", 0, 0, 0], ["Pd", "2f", 0, 0.5, 0], ["Pd", "4k", 0.2493, 0.2493, 0.5], ["Pt", "1c", 0.5, 0.5, 0]]}}, "values": {"formation_energy_eV_per_atom": -0.471, "energy_above_hull_meV_per_atom": 61, "cohesive_energy_eV_per_atom": 5.05, "band_gap_eV": 0.0, "states_at_fermi_level_per_eV_per_atom": 0.81, "unenhanced_sommerfeld_coefficient_mJ_per_K2_per_mol_of_atoms": 1.91, "density_g_per_cm3": 13.62, "volume_Å3_per_atom": 15.43, "magnetic_order": "none", "formation_energy_with_spin_orbit_eV_per_atom": -0.47, "band_gap_with_spin_orbit_eV": 0.0, "states_at_fermi_level_with_spin_orbit_per_eV_per_atom": 0.86, "dimensions_of_bonding": 3, "is_polar": false, "nearest_neighbours_Å": {"Hf–Pd": 2.78, "Pd–Pd": 2.78, "Pd–Pt": 2.78}, "neighbours": {"Hf": "12 Pd (4 at 2.78 and 8 at 2.80 Å) [cuboctahedron]", "Pd1": "2 Hf at 2.78 Å, 2 Pt at 2.78 Å and 8 Pd at 2.80 Å [cuboctahedron]", "Pd2": "8 Pd (2 at 2.78, 2 at 2.79 and 4 at 2.80 Å), 2 Hf at 2.80 Å and 2 Pt at 2.80 Å [cuboctahedron]", "Pt": "12 Pd (4 at 2.78 and 8 at 2.80 Å) [cuboctahedron]"}, "shortest_distances_of_other_pairs_Å": {"Hf–Pt": 3.94, "Hf–Hf": 3.98, "Pt–Pt": 3.98}, "lowest_mixture_of_other_formulas": [{"formula": "HfPd8", "space_group": "I4/mmm", "share_of_atoms": 0.75, "formation_energy_eV_per_atom": -0.453, "structure_is_from": "Alexandria"}, {"formula": "HfPd4Pt3", "space_group": "Immm", "share_of_atoms": 0.167, "formation_energy_eV_per_atom": -0.582, "structure_is_by_analogy": true}, {"formula": "HfPt3", "space_group": "P6_3/mmc", "share_of_atoms": 0.083, "formation_energy_eV_per_atom": -1.15, "structure_is_from": "the Materials Project"}], "energy_above_that_mixture_meV_per_atom": 61}, "notes_on_the_results": {"notes": ["No lower state came from starting with parallel or opposed spins."]}, "run_times": {"relaxation_and_ground_state": ["The learned potential PET-MAD, first guess at the structure, which DFT may not use (8 atoms): 12 s on 4 vCPUs (AMD EPYC).", "r²SCAN single point, 11 runs: from 7 s (8 atoms, 250 k-points, light settings) to 27 s (16 atoms, 160 k-points, spin-polarised, light settings) on 4 vCPUs, summing to 2.8 min.", "r²SCAN single point (16 atoms, 160 k-points, spin-polarised, light settings): 20 s on 16 vCPUs (AMD EPYC).", "r²SCAN relaxation (8 atoms, 300 k-points, 5 steps): 16 s on 4 vCPUs (AMD EPYC).", "r²SCAN single point with band energies (8 atoms, 350 k-points, bands at 183 k-points): 25 s on 4 vCPUs (Intel Xeon).", "r²SCAN single point with density of states (8 atoms, 250 k-points, 2,000-point k-mesh for the density of states): 22 s on 4 vCPUs (Intel Xeon).", "r²SCAN+SOC single point with density of states (8 atoms, 250 k-points, 2,000-point k-mesh for the density of states): 25 s on 16 vCPUs (AMD EPYC).", "Together these used 28 vCPU-minutes."]}}